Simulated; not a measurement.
{"title": "HF breaking the Ge–Si dimer bond of (*Si)₂(*SiH)GeF, with H₂O as the proton's relay, on Si₀.₅Ge₀.₅(100)-(2×1), with one H on each dimer atom, at site 3", "sort": "cleavage of a dimer bond", "process": "chemical etching, by neutral molecules or atoms in a vacuum, with no ions, light or solvent", "equation": "(*Si)₂(*SiH)GeF + HF(g) + H₂O(g) → (*Si)₂GeF₂ + *SiH₂ + H₂O(g)", "notation": "A star marks an atom that is bound to the rest of the solid, a dot a dangling bond, and (g) one molecule or atom in the gas.", "surface": "Si₀.₅Ge₀.₅(100)-(2×1), with one H on each dimer atom. On the reacting Ge atom, F took the place of H.", "molecules": ["HF, hydrogen fluoride", "H₂O, water"], "series": [{"series": "A molecule breaks one of a surface atom's bonds (the etchant: HF; the surface: Si₀.₅Ge₀.₅(100)-(2×1), with one H on each dimer atom; the site: 3; the bond: to *SiH (a dimer bond); the atom's end groups: F; the atom's bonds to the solid: 3)", "what_changes": "the proton's relay", "here": "H₂O"}, {"series": "A molecule breaks one of a surface atom's bonds (the etchant: HF; the proton's relay: H₂O; the surface: Si₀.₅Ge₀.₅(100)-(2×1), with one H on each dimer atom; the site: 3; the atom's end groups: F; the atom's bonds to the solid: 3; the kind of bond: one to the solid)", "what_changes": "the bond", "here": "to *SiH (a dimer bond)"}, {"series": "A molecule breaks one of a surface atom's bonds (the etchant: HF; the proton's relay: H₂O; the atom's end groups: F; the atom's bonds to the solid: 3; the kind of bond: one to the solid)", "what_changes": "the surface and its site, and where an atom has unlike bonds the one that breaks", "here": "Si₀.₅Ge₀.₅(100)-(2×1), with one H on each dimer atom; site 3; (*Si)₂(*SiH)GeF; bond to *SiH (a dimer bond)"}, {"series": "A molecule breaks one of a surface atom's bonds (the etchant: HF; the proton's relay: H₂O; the surface: Si₀.₅Ge₀.₅(100)-(2×1), with one H on each dimer atom; the site: 3; the atom's end groups at first: F; the kind of bond: one to the solid; the earlier steps' gas: HF)", "what_changes": "the number of earlier steps on that atom, and where an atom has unlike bonds the one that breaks", "here": "0, (*Si)₂(*SiH)GeF, bond to *SiH (a dimer bond)"}], "method": {"slab": "The slab was cut from the bulk crystal, with 7 atomic layers and an H-capped back. The lowest 2 layers and their H are held. For this record DFT relaxed all but the 32 held atoms of the slab's 80 (Ge₂₈Si₂₈H₂₃F), in a periodic cell of 11.07 by 11.07 Å at 90° (1.22 nm²) that is 27.5 Å high.", "dft": "Plane-wave PAW DFT, with a cutoff of 570 eV (around which the plane waves fade out), a 2×2 mesh of k-points shifted from Γ by 0.5 and 0.5 of a step, Gaussian smearing of 0.01 eV and a dipole correction. Each gas is one molecule in a box, at the same cutoff. Structures were converged on r²SCAN+rVV10's own forces, to 0.03 eV/Å unless a doubt says otherwise, by our optimiser, in which a learned potential only chooses the next point. Each energy is then a single point with a search for lower electronic states, magnetic ones included. The values in HSE06-D3(BJ), rev-vdW-DF2, RPBE and ωB97M-V are such single points on r²SCAN+rVV10's structures, and not those methods' own minima or saddles. RPBE has no dispersion term, so can put a state that dispersion binds, as it does a large adsorbed molecule, far too high.", "search": "Paths were searched with the potential PET-MAD (PET-MAD-S 1.6, learned from r²SCAN without spin), with D3(BJ) added. From 1 choice of reacting atoms it relaxed 179 poses with the bonds half made, tried to climb from 26 of them to saddles, and drove the bonds from 16 other starts, and found 32 paths, repeats included. 6 of the lowest paths were then tried in DFT. The record gives one that runs downhill from the gas if there is one, and otherwise the lowest, preferring those without side reactions. Each saddle has a negative curvature in DFT, and was followed down on both sides. A lower path, or another reaction altogether, may exist. Any barrier between the gas and the path's start wasn't searched for in DFT. Beside those counts, a second search from 40 new starts, with another learned potential, offered DFT one further path. The lowest product was also sought by a second search, from new starts.", "zero_point_terms": "They are harmonic, from the vibrations of 13 atoms at and around the reacting bonds, with all the others held.", "warnings": "The optimiser's points go through the program's interface for dynamics, which can warn of a trajectory's energy whenever the search jumps to an unrelated structure. A real change of electronic state at a given structure shows against its single point, and is then listed as a doubt."}, "known_errors": ["Where 17 saddles from the same search were set against experiments, mostly for small molecules on silicon and metals, r²SCAN+rVV10's energy from the gas was off by 0.38 eV on average (70% of their mean size), and too low in 16. Against seven measured activation energies of eliminations from silanes, halodisilanes and germanes in the gas, r²SCAN+rVV10 with zero-point terms was off by 0.18 eV on average (8%), and missed our mark on the changes between like reactions (0.28 eV off, or about 100% of their mean size). On those molecules ωB97M-V (7%) and CCSD(T) (5%) met our marks. The highest step of one atom's removal didn't predict the measured activation energies of eight whole etches of Si and SiO₂, and missed our mark. Three of those, all by halogens or their atoms, had a stage for which no path to a stable product was found, and the other five were off by 0.8 eV on average (about 80%).", "In a random 44 steps with a whole barrier, a harder search from another seed moved that by a mean 0.04 eV (3%), and lowered no highest saddle by over 0.05 eV, but in two it found only a barrier 0.3 or 0.5 eV (5 or 48%) higher. Of eight with a partial or stray path, it lowered one by 1.05 eV (75% of those barriers' mean). Of 11 with no barrier, it gave a saddle in one. ", "Energies are electronic ones, extrapolated to no smearing, with no zero-point, thermal or entropy terms and no spin–orbit coupling. They hold for this slab and coverage, and the slab's size wasn't varied for this case."], "doubts": ["The alloy is one random arrangement, with each layer half Ge and every dimer Si–Ge, whereas Ge gathers at a real face."], "reacting_bonds": {"mechanism_searched": "The reacting Ge atom gains F, and the Si atom from which it parts gains H. The proton goes by way of H₂O, which takes it and gives up one of its own.", "site_and_mechanism": "by a relay", "bonds_to_form": ["Ge50–F81", "O83–H82", "Si53–H84"], "bonds_to_break": ["F81–H82", "O83–H84", "Ge50–Si53"]}, "outcome": "One saddle was found on the path.", "values": [{"quantity": "barrier", "definition": "The energy of the saddle less that of the path's start.", "eV": {"r²SCAN+rVV10": 1.51, "HSE06-D3(BJ)": 1.59, "rev-vdW-DF2": 1.47, "RPBE": 1.81, "ωB97M-V": 1.7}, "agreement": "The slab's 4 methods with dispersion span 0.23 eV, or 15% of r²SCAN+rVV10's value.", "zero_point_term_to_add_eV": {"r²SCAN+rVV10": -0.09}}, {"quantity": "saddle's energy from the gas", "definition": "The energy of the saddle less that of the reactants apart. It's negative where the saddle lies below the gas's level.", "eV": {"r²SCAN+rVV10": 0.52, "HSE06-D3(BJ)": 0.72, "rev-vdW-DF2": 0.57, "RPBE": 1.4, "ωB97M-V": 0.79}, "agreement": "The slab's 4 methods with dispersion agree on the sign, and span 0.27 eV, or 52% of r²SCAN+rVV10's value. RPBE, without dispersion, has the same sign as r²SCAN+rVV10.", "zero_point_term_to_add_eV": {"r²SCAN+rVV10": 0.09}}, {"quantity": "reverse barrier", "definition": "The energy of the saddle less that of the path's end.", "eV": {"r²SCAN+rVV10": 1.61, "HSE06-D3(BJ)": 1.56, "rev-vdW-DF2": 1.48, "RPBE": 1.61, "ωB97M-V": 1.9}, "agreement": "The slab's 4 methods with dispersion span 0.42 eV, or 26% of r²SCAN+rVV10's value.", "zero_point_term_to_add_eV": {"r²SCAN+rVV10": 0.0}}, {"quantity": "adsorption energy", "definition": "The energy of the path's start less that of the reactants apart. It's negative where the gas binds, before it reacts. Only places near the reacting sites were searched.", "eV": {"r²SCAN+rVV10": -0.99, "HSE06-D3(BJ)": -0.87, "rev-vdW-DF2": -0.9, "RPBE": -0.41, "ωB97M-V": -0.92}, "agreement": "The slab's 4 methods with dispersion agree on the sign, and span 0.12 eV, or 12% of r²SCAN+rVV10's value. RPBE, without dispersion, has the same sign as r²SCAN+rVV10.", "zero_point_term_to_add_eV": {"r²SCAN+rVV10": 0.18}}, {"quantity": "reaction energy", "definition": "The energy of the products apart less that of the reactants apart. It's negative where the step releases energy. The surface after was relaxed from this path's end, and may not be in its lowest form.", "eV": {"r²SCAN+rVV10": -0.77, "HSE06-D3(BJ)": -0.57, "rev-vdW-DF2": -0.64, "RPBE": -0.23, "ωB97M-V": -0.8}, "agreement": "The slab's 4 methods with dispersion agree on the sign, and span 0.23 eV, or 30% of r²SCAN+rVV10's value. RPBE, without dispersion, has the same sign as r²SCAN+rVV10.", "zero_point_term_to_add_eV": {"r²SCAN+rVV10": 0.02}}, {"quantity": "reaction energy before anything leaves", "definition": "The energy of the path's end less that of the reactants apart.", "eV": {"r²SCAN+rVV10": -1.09, "HSE06-D3(BJ)": -0.84, "rev-vdW-DF2": -0.9, "RPBE": -0.21, "ωB97M-V": -1.11}, "agreement": "The slab's 4 methods with dispersion agree on the sign, and span 0.27 eV, or 25% of r²SCAN+rVV10's value. RPBE, without dispersion, has the same sign as r²SCAN+rVV10.", "zero_point_term_to_add_eV": {"r²SCAN+rVV10": 0.09}}, {"quantity": "desorption energy of what leaves", "definition": "The energy of the products apart less that of the path's end. It includes the surface's relaxation afterwards, and no barrier to it was searched for.", "eV": {"r²SCAN+rVV10": 0.32, "HSE06-D3(BJ)": 0.27, "rev-vdW-DF2": 0.26, "RPBE": -0.02, "ωB97M-V": 0.31}, "agreement": "The slab's 4 methods with dispersion agree on the sign, and span 0.06 eV, or 19% of r²SCAN+rVV10's value.", "zero_point_term_to_add_eV": {"r²SCAN+rVV10": -0.07}}], "rate_constants": {"about": "log₁₀ of rates in s⁻¹ over one saddle at one site, by harmonic transition-state theory. Each takes its method's energies, and r²SCAN+rVV10's quantum vibrations of the atoms that the zero-point terms cover, with those under 50 cm⁻¹ raised to that. The spread is that of the methods with dispersion. It isn't the whole error, since tunnelling, other paths, anharmonic motion and the other atoms' entropy are left out. None is given where a barrier is too low for the theory, or from a molecule that the method binds by under 3kT. They haven't been checked against measurements, and aren't rates of growth or etching.", "tables": [{"of": "From the path's start over the saddle. The molecule can desorb instead, so this doesn't rank gases by how readily they react.", "rates": [{"celsius": 25, "log10_per_second": {"r²SCAN+rVV10": -12.3, "HSE06-D3(BJ)": -13.7, "rev-vdW-DF2": -11.6, "RPBE": -17.3, "ωB97M-V": -15.6}, "spread_in_decades": 4.0}, {"celsius": 250, "log10_per_second": {"r²SCAN+rVV10": -2.0, "HSE06-D3(BJ)": -2.8, "rev-vdW-DF2": -1.6, "RPBE": -4.9, "ωB97M-V": -3.9}, "spread_in_decades": 2.3}, {"celsius": 600, "log10_per_second": {"r²SCAN+rVV10": 3.4, "HSE06-D3(BJ)": 2.9, "rev-vdW-DF2": 3.6, "RPBE": 1.7, "ωB97M-V": 2.3}, "spread_in_decades": 1.3}]}, {"of": "Backwards from the path's end over the saddle. The molecule can desorb instead, so this doesn't rank gases by how readily they react.", "rates": [{"celsius": 25, "log10_per_second": {"r²SCAN+rVV10": -15.5, "HSE06-D3(BJ)": -14.7, "rev-vdW-DF2": -13.2, "RPBE": null, "ωB97M-V": -20.4}, "spread_in_decades": 7.2}, {"celsius": 250, "log10_per_second": {"r²SCAN+rVV10": -4.0, "HSE06-D3(BJ)": -3.5, "rev-vdW-DF2": -2.7, "RPBE": null, "ωB97M-V": -6.8}, "spread_in_decades": 4.1}, {"celsius": 600, "log10_per_second": {"r²SCAN+rVV10": 2.0, "HSE06-D3(BJ)": null, "rev-vdW-DF2": null, "RPBE": null, "ωB97M-V": 0.3}}]}]}, "notes": ["A separate search over sites and conformers found no product of this equation alone that lies more than 0.05 eV below this path's."], "states": {"about": "All of these are r²SCAN+rVV10's, unless a key names another method. An atom's number is its place in the cell, and a bonded neighbour is any atom within about 1.3 times the sum of the covalent radii, which at a saddle can be a mere contact. Energies count from the surface before the step, with any arriving gas far away. An imaginary wavenumber is from DFT's curvature along a direction that the optimiser's model gave, so its size is a lower limit. Stiff vibrations are the harmonic ones above 1300 cm⁻¹, of the atoms around the reacting bonds alone. Bader's charges are left out where their basins were doubtful, and on a slab with covalent bonds between like atoms, where their signs can mislead. Löwdin's are on another scale, and are too positive by the electrons that their orbitals miss, as their mean shows. A slab's gap and edges are those of the whole thin slab at its k-points, surface states and underside included, so they aren't the material's own. Those points omit Γ, so they can overstate even the slab's gap, and serve only to compare states. Where a molecule has no bound empty level, its LUMO is a state of its box. The dipole is the whole cell's, and is positive where its positive end is on top.", "in_order": [{"state": "the surface before the step", "is": "a minimum", "lengths_Å": {"Ge50–Si53": 2.45}, "stiff_vibrations_per_cm": [2170], "bonded_neighbours_Å": {"Ge50": "F80 1.76, Si47 2.40, Si42 2.41, Si53 2.45", "Si53": "H76 1.49, Ge46 2.38, Ge45 2.39, Ge50 2.45"}, "loewdin_charges_e": {"Ge50": 0.53, "Si53": 0.2, "mean of all atoms": 0.03}, "gap_eV": {"r²SCAN+rVV10": 1.66, "HSE06-D3(BJ)": 2.05}, "band_edges_from_the_vacuum_eV": {"r²SCAN+rVV10": {"highest_filled": -5.38, "lowest_empty": -3.72}, "HSE06-D3(BJ)": {"highest_filled": -5.6, "lowest_empty": -3.55}}, "dipole_e_Å": -0.21}, {"state": "the first arriving gas", "is": "a molecule of HF", "lengths_Å": {"F81–H82": 0.92}, "stiff_vibrations_per_cm": [4095], "bonded_neighbours_Å": {"F81": "H82 0.92", "H82": "F81 0.92"}, "loewdin_charges_e": {"F81": -0.46, "H82": 0.53, "mean of all atoms": 0.04}, "homo_lumo_gap_eV": {"r²SCAN+rVV10": 9.73, "HSE06-D3(BJ)": 10.74}}, {"state": "the second arriving gas", "is": "a molecule of H₂O", "lengths_Å": {"O83–H84": 0.96}, "stiff_vibrations_per_cm": [1643, 3811, 3912], "bonded_neighbours_Å": {"O83": "H84 0.96, H85 0.96", "H84": "O83 0.96"}, "loewdin_charges_e": {"O83": -0.73, "H84": 0.43, "mean of all atoms": 0.04}, "homo_lumo_gap_eV": {"r²SCAN+rVV10": 7.22, "HSE06-D3(BJ)": 7.97}}, {"state": "the path's start", "is": "a minimum", "energy_eV": -0.99, "lengths_Å": {"Ge50–F81": 3.31, "O83–H82": 1.51, "Si53–H84": 4.26, "F81–H82": 0.97, "O83–H84": 0.96, "Ge50–Si53": 2.45}, "stiff_vibrations_per_cm": [1641, 2175, 2993, 3547, 3858], "bonded_neighbours_Å": {"Ge50": "F80 1.80, Si42 2.40, Si47 2.40, Si53 2.45", "Si53": "H76 1.49, Ge46 2.39, Ge45 2.39, Ge50 2.45", "F81": "H82 0.97", "H82": "F81 0.97", "O83": "H84 0.96, H85 0.98", "H84": "O83 0.96"}, "loewdin_charges_e": {"Ge50": 0.49, "Si53": 0.23, "F81": -0.5, "H82": 0.46, "O83": -0.67, "H84": 0.44, "mean of all atoms": 0.03}, "gap_eV": {"r²SCAN+rVV10": 1.65, "HSE06-D3(BJ)": 2.05}, "dipole_e_Å": 0.02}, {"state": "the saddle", "is": "a saddle", "energy_eV": 0.52, "lengths_Å": {"Ge50–F81": 1.89, "O83–H82": 1.1, "Si53–H84": 2.21, "F81–H82": 1.27, "O83–H84": 1.02, "Ge50–Si53": 3.24}, "angles_deg": {"H82–F81–Ge50": 115, "Si53–Ge50–F81": 83, "F81–H82–O83": 167, "H84–O83–H82": 96, "O83–H84–Si53": 164, "Ge50–Si53–H84": 70}, "imaginary_wavenumber_per_cm": 189, "stiff_vibrations_per_cm": [1307, 1529, 1598, 1832, 2041, 2758, 3569], "bonded_neighbours_Å": {"Ge50": "F80 1.81, F81 1.89, Si47 2.39, Si42 2.40", "Si53": "H76 1.51, Ge46 2.38, Ge45 2.38", "F81": "H82 1.27, Ge50 1.89", "H82": "O83 1.10, F81 1.27", "O83": "H85 0.98, H84 1.02, H82 1.10", "H84": "O83 1.02"}, "loewdin_charges_e": {"Ge50": 0.8, "Si53": -0.15, "F81": -0.44, "H82": 0.43, "O83": -0.52, "H84": 0.37, "mean of all atoms": 0.03}, "gap_eV": {"r²SCAN+rVV10": 1.62, "HSE06-D3(BJ)": 2.02}, "dipole_e_Å": 0.15}, {"state": "the path's end", "is": "a minimum", "energy_eV": -1.09, "lengths_Å": {"Ge50–F81": 1.77, "O83–H82": 0.97, "Si53–H84": 1.48, "F81–H82": 1.81, "O83–H84": 2.62, "Ge50–Si53": 4.17}, "stiff_vibrations_per_cm": [1645, 2174, 2267, 3693, 3864], "bonded_neighbours_Å": {"Ge50": "F80 1.76, F81 1.77, Si47 2.38, Si42 2.40", "Si53": "H84 1.48, H76 1.49, Ge46 2.37, Ge45 2.39", "F81": "Ge50 1.77", "H82": "O83 0.97", "O83": "H85 0.96, H82 0.97", "H84": "Si53 1.48"}, "loewdin_charges_e": {"Ge50": 0.99, "Si53": 0.33, "F81": -0.48, "H82": 0.41, "O83": -0.73, "H84": -0.04, "mean of all atoms": 0.03}, "gap_eV": {"r²SCAN+rVV10": 1.68, "HSE06-D3(BJ)": 2.08}, "dipole_e_Å": -0.08}, {"state": "the surface after the step", "is": "a minimum", "lengths_Å": {"Ge50–F81": 1.74, "Si53–H84": 1.48, "Ge50–Si53": 4.16}, "stiff_vibrations_per_cm": [2171, 2239], "bonded_neighbours_Å": {"Ge50": "F81 1.74, F80 1.76, Si47 2.39, Si42 2.40", "Si53": "H84 1.48, H76 1.49, Ge46 2.38, Ge45 2.38", "F81": "Ge50 1.74", "H84": "Si53 1.48"}, "loewdin_charges_e": {"Ge50": 1.02, "Si53": 0.32, "F81": -0.48, "H84": -0.03, "mean of all atoms": 0.03}, "gap_eV": {"r²SCAN+rVV10": 1.69, "HSE06-D3(BJ)": 2.09}, "band_edges_from_the_vacuum_eV": {"r²SCAN+rVV10": {"highest_filled": -5.41, "lowest_empty": -3.72}, "HSE06-D3(BJ)": {"highest_filled": -5.64, "lowest_empty": -3.55}}, "dipole_e_Å": -0.24}, {"state": "the leaving gas", "is": "a molecule of H₂O", "lengths_Å": {"O83–H82": 0.96}, "stiff_vibrations_per_cm": [1642, 3812, 3914], "bonded_neighbours_Å": {"H82": "O83 0.96", "O83": "H85 0.96, H82 0.96"}, "loewdin_charges_e": {"H82": 0.43, "O83": -0.73, "mean of all atoms": 0.04}, "homo_lumo_gap_eV": {"r²SCAN+rVV10": 7.22, "HSE06-D3(BJ)": 7.97}}]}, "structures": {"about": "Positions in Å of the reacting groups and the atoms that hold them, with the vacuum along +z. The minima and saddles are r²SCAN+rVV10's. The slab is periodic in its plane, so two bonded atoms may be printed a cell apart.", "the path's start": "Si42 6.96 6.82 13.81; Ge45 9.64 4.24 13.84; Ge46 12.37 6.99 13.97; Si47 9.80 9.65 13.94; Ge50 8.81 7.75 15.02; Si53 10.54 6.02 15.16; H76 10.80 5.59 16.56; F80 8.15 8.14 16.65; F81 11.24 8.25 17.21; H82 10.62 8.04 17.94; O83 9.49 7.75 18.89; H84 9.46 6.84 19.20; H85 8.78 7.84 18.22", "the saddle": "Si42 6.93 6.79 13.81; Ge45 9.70 4.24 13.86; Ge46 12.32 6.96 13.97; Si47 9.85 9.70 13.88; Ge50 8.35 8.28 15.06; Si53 10.59 5.95 15.27; H76 11.36 5.17 16.32; F80 7.07 9.52 15.33; F81 8.38 8.18 16.95; H82 8.34 7.00 17.43; O83 8.46 5.94 17.66; H84 9.16 5.75 16.93; H85 7.65 5.46 17.38", "the path's end": "Si42 6.91 6.80 13.85; Ge45 9.66 4.19 13.90; Ge46 12.39 6.96 13.92; Si47 9.82 9.72 13.87; Ge50 8.22 8.41 15.05; Si53 11.15 5.45 15.27; H76 12.12 4.48 15.85; F80 7.01 9.56 15.63; F81 8.81 7.92 16.64; H82 8.47 6.32 17.44; O83 8.30 5.38 17.62; H84 10.47 6.16 16.38; H85 7.67 5.38 18.34"}, "run_times": ["r²SCAN+rVV10 relaxation, with the learned potential PET-MAD choosing the steps, 10 runs (80 to 85 atoms): 34 to 242 s each on 16 vCPUs (AMD EPYC, Intel Xeon).", "r²SCAN+rVV10 single point, with a search for lower electronic states, 13 runs (80 to 85 atoms): 71 to 279 s each on 16 vCPUs (AMD EPYC, Intel Xeon).", "search for the step's paths with the learned potential PET-MAD and D3(BJ) (85 atoms): 2,638 s on 16 vCPUs (AMD EPYC).", "starts for a second search with the learned potential PET-MAD and D3(BJ) (85 atoms): 191 s on 8 vCPUs (Intel Xeon).", "searches for saddles and their ends with a learned potential, and not DFT (85 atoms): 59 s on one shared H100.", "single points on a second search's paths with the learned potential PET-MAD and D3(BJ) (85 atoms): 65 s on 4 vCPUs (AMD EPYC).", "r²SCAN+rVV10 relaxation of a molecule in the DFT code, with the learned potential PET-MAD choosing the steps, 3 runs (2 to 3 atoms): 11 to 20 s each on 8 vCPUs (AMD EPYC).", "r²SCAN+rVV10 single point of a molecule in the DFT code, with a search for lower electronic states, 3 runs (2 to 3 atoms): 12 to 22 s each on 8 vCPUs (AMD EPYC).", "r²SCAN+rVV10 search for saddles and their ends in the DFT code, with the learned potential PET-MAD choosing the steps (85 atoms): 1,905 s on 16 vCPUs (AMD EPYC).", "search for the lowest product with the learned potential PET-MAD and D3(BJ), 2 runs (82 to 85 atoms): 131 to 183 s each on 16 vCPUs (AMD EPYC).", "first guesses at the step's saddles with the learned potential PET-MAD and D3(BJ) (82 atoms): 169 s on 16 vCPUs (Intel Xeon).", "relaxations with a learned potential, and not DFT (82 atoms): 33 s on one shared H100.", "checks of the proposed structures with the learned potential PET-MAD and D3(BJ) (82 atoms): 16 s on 8 vCPUs (AMD EPYC).", "rev-vdW-DF2 single point of a molecule in the DFT code, with a search for lower electronic states, 3 runs (2 to 3 atoms): 9 to 18 s each on 8 vCPUs (AMD EPYC, Intel Xeon).", "RPBE single point of a molecule in the DFT code, with a search for lower electronic states, 3 runs (2 to 3 atoms): 6 to 10 s each on 8 vCPUs (AMD EPYC, Intel Xeon).", "HSE06-D3(BJ) single point of a molecule in the DFT code, with a search for lower electronic states, 3 runs (2 to 3 atoms): 12 to 25 s each on 8 vCPUs (AMD EPYC).", "ωB97M-V single point of a molecule in the DFT code, with a search for lower electronic states, 3 runs (2 to 3 atoms): 30 to 55 s each on 8 vCPUs (AMD EPYC, Intel Xeon).", "rev-vdW-DF2 single point, with a search for lower electronic states (80 atoms): 57 s on 16 vCPUs (AMD EPYC).", "RPBE single point, with a search for lower electronic states (80 atoms): 74 s on 16 vCPUs (AMD EPYC).", "HSE06-D3(BJ) single point, with a search for lower electronic states (80 atoms): 18 s on one H200.", "ωB97M-V single point, with a search for lower electronic states (80 atoms): 56 s on one H200.", "rev-vdW-DF2 single points on 4 structures in the DFT code, with a search for lower electronic states (85 atoms): 371 s on 16 vCPUs (AMD EPYC).", "RPBE single points on 4 structures in the DFT code, with a search for lower electronic states (85 atoms): 315 s on 16 vCPUs (AMD EPYC).", "HSE06-D3(BJ) single points on 4 structures in the DFT code, with a search for lower electronic states (85 atoms): 71 s on one H200.", "ωB97M-V single points on 4 structures in the DFT code, with a search for lower electronic states (85 atoms): 216 s on one H200.", "r²SCAN+rVV10 force constants by finite differences in the DFT code, 5 runs (80 to 85 atoms): 749 to 1,989 s each on 16 vCPUs (AMD EPYC, Intel Xeon).", "r²SCAN+rVV10 force constants by finite differences in the DFT code, 3 runs (2 to 3 atoms): 25 to 65 s each on 8 vCPUs (AMD EPYC, Intel Xeon)."]}